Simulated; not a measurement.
{"series": "direct exchange between the top two layers, as the cover changes (dopant: Ge; crystal: Si; face: (001)-2×1; strain: strained by +1.5% in its plane)", "what_changes": "the cover", "about": "These values are gathered from the members' own records, and the series may have further members that aren't given here. A pair of members is compared in the methods that have both. The methods disagree on it if two put it in opposite orders, each by more than any stated margin, and it's otherwise too close to tell if one is within that margin. Signs are counted likewise. A percentage is null where the mean size is within the margin. Agreement between methods doesn't show that they're right.", "quantities": [{"quantity": "the barrier from the lowest earlier minimum on the surface to the saddle, in eV", "methods_and_checks": [{"for": ["Cl", "none"], "about": "Plane-wave PAW DFT on slabs in the DFT code, with no zero-point terms. A learned potential proposed the structures, r²SCAN+rVV10 converged them, and any other method is a single point on those. This sort of step hasn't been checked against measurements. Where 17 of our saddles' energies from the gas were set against experiments, mostly for small molecules on silicon and metals, r²SCAN+rVV10 was off by 0.38 eV on average (70% of their mean size), and too low in 16. On the same structures the error was 0.30 eV (55%) in rev-vdW-DF2, 0.28 eV (51%) in RPBE. RPBE has no dispersion term, so can put a state that dispersion binds, as it does a large adsorbed molecule, far too high. The methods' agreement is therefore also counted without it."}, {"for": ["H"], "about": "Plane-wave PAW DFT on slabs in the DFT code, with no zero-point terms. A learned potential proposed the structures, r²SCAN+rVV10 converged them, and any other method is a single point on those. This sort of step hasn't been checked against measurements. Where 17 of our saddles' energies from the gas were set against experiments, mostly for small molecules on silicon and metals, r²SCAN+rVV10 was off by 0.38 eV on average (70% of their mean size), and too low in 16. On the same structures the error was 0.30 eV (55%) in rev-vdW-DF2, 0.28 eV (51%) in RPBE. RPBE has no dispersion term, so can put a state that dispersion binds, as it does a large adsorbed molecule, far too high. The methods' agreement is therefore also counted without it. A value “on a cluster” is a hybrid's on the slab, corrected to the named method on a cluster that is cut from it, and so isn't independent of that hybrid's."}], "members": [{"member": "Cl", "r²SCAN+rVV10": 3.52, "HSE06-D3(BJ)": 3.45, "rev-vdW-DF2": 2.99, "RPBE": 3.32}, {"member": "H", "note": "Its own record lists a doubt. In one of its states a bare dimer is flat, and the methods disagree on what that costs.", "r²SCAN+rVV10": 3.67, "HSE06-D3(BJ)": 3.78, "rev-vdW-DF2": 3.5, "RPBE": 3.51}, {"member": "none", "note": "Its own record lists a doubt. In one of its states a bare dimer is flat, and the methods disagree on what that costs.", "r²SCAN+rVV10": 1.8, "HSE06-D3(BJ)": 1.91, "rev-vdW-DF2": 1.58, "RPBE": 1.68}], "agreement": {"margin": 0.03, "all methods but RPBE": {"on_each_member's_sign": {"agree": 3, "disagree": 0}, "on_each_pair's_order": {"agree": 3, "disagree": 0}}, "all methods": {"on_each_member's_sign": {"agree": 3, "disagree": 0}, "on_each_pair's_order": {"agree": 3, "disagree": 0}}, "HSE06-D3(BJ) against r²SCAN+rVV10": {"on_each_member's_sign": {"agree": 3, "disagree": 0}, "on_each_pair's_order": {"agree": 3, "disagree": 0}, "mean_difference": 0.05, "mean_absolute_difference_as_percent_of_the_mean_size": 3.2, "mean_absolute_difference_in_changes_between_members_as_percent_of_their_mean_size": 9.6}, "rev-vdW-DF2 against r²SCAN+rVV10": {"on_each_member's_sign": {"agree": 3, "disagree": 0}, "on_each_pair's_order": {"agree": 3, "disagree": 0}, "mean_difference": -0.307, "mean_absolute_difference_as_percent_of_the_mean_size": 10.2, "mean_absolute_difference_in_changes_between_members_as_percent_of_their_mean_size": 19.3}, "RPBE against r²SCAN+rVV10": {"on_each_member's_sign": {"agree": 3, "disagree": 0}, "on_each_pair's_order": {"agree": 3, "disagree": 0}, "mean_difference": -0.16, "mean_absolute_difference_as_percent_of_the_mean_size": 5.3, "mean_absolute_difference_in_changes_between_members_as_percent_of_their_mean_size": 4.3}}}, {"quantity": "the largest rise on the whole way from the reactants to the products, any desorption included, in eV", "methods_and_checks": [{"for": ["Cl", "none"], "about": "Plane-wave PAW DFT on slabs in the DFT code, with no zero-point terms. A learned potential proposed the structures, r²SCAN+rVV10 converged them, and any other method is a single point on those. This sort of step hasn't been checked against measurements. Where 17 of our saddles' energies from the gas were set against experiments, mostly for small molecules on silicon and metals, r²SCAN+rVV10 was off by 0.38 eV on average (70% of their mean size), and too low in 16. On the same structures the error was 0.30 eV (55%) in rev-vdW-DF2, 0.28 eV (51%) in RPBE. RPBE has no dispersion term, so can put a state that dispersion binds, as it does a large adsorbed molecule, far too high. The methods' agreement is therefore also counted without it."}, {"for": ["H"], "about": "Plane-wave PAW DFT on slabs in the DFT code, with no zero-point terms. A learned potential proposed the structures, r²SCAN+rVV10 converged them, and any other method is a single point on those. This sort of step hasn't been checked against measurements. Where 17 of our saddles' energies from the gas were set against experiments, mostly for small molecules on silicon and metals, r²SCAN+rVV10 was off by 0.38 eV on average (70% of their mean size), and too low in 16. On the same structures the error was 0.30 eV (55%) in rev-vdW-DF2, 0.28 eV (51%) in RPBE. RPBE has no dispersion term, so can put a state that dispersion binds, as it does a large adsorbed molecule, far too high. The methods' agreement is therefore also counted without it. A value “on a cluster” is a hybrid's on the slab, corrected to the named method on a cluster that is cut from it, and so isn't independent of that hybrid's."}], "members": [{"member": "Cl", "r²SCAN+rVV10": 3.52, "HSE06-D3(BJ)": 3.45, "rev-vdW-DF2": 2.99, "RPBE": 3.32}, {"member": "H", "note": "Its own record lists a doubt. In one of its states a bare dimer is flat, and the methods disagree on what that costs.", "r²SCAN+rVV10": 3.67, "HSE06-D3(BJ)": 3.78, "rev-vdW-DF2": 3.5, "RPBE": 3.51}, {"member": "none", "note": "Its own record lists a doubt. In one of its states a bare dimer is flat, and the methods disagree on what that costs.", "r²SCAN+rVV10": 1.8, "HSE06-D3(BJ)": 1.91, "rev-vdW-DF2": 1.58, "RPBE": 1.68}], "agreement": {"margin": 0.03, "all methods but RPBE": {"on_each_member's_sign": {"agree": 3, "disagree": 0}, "on_each_pair's_order": {"agree": 3, "disagree": 0}}, "all methods": {"on_each_member's_sign": {"agree": 3, "disagree": 0}, "on_each_pair's_order": {"agree": 3, "disagree": 0}}, "HSE06-D3(BJ) against r²SCAN+rVV10": {"on_each_member's_sign": {"agree": 3, "disagree": 0}, "on_each_pair's_order": {"agree": 3, "disagree": 0}, "mean_difference": 0.05, "mean_absolute_difference_as_percent_of_the_mean_size": 3.2, "mean_absolute_difference_in_changes_between_members_as_percent_of_their_mean_size": 9.6}, "rev-vdW-DF2 against r²SCAN+rVV10": {"on_each_member's_sign": {"agree": 3, "disagree": 0}, "on_each_pair's_order": {"agree": 3, "disagree": 0}, "mean_difference": -0.307, "mean_absolute_difference_as_percent_of_the_mean_size": 10.2, "mean_absolute_difference_in_changes_between_members_as_percent_of_their_mean_size": 19.3}, "RPBE against r²SCAN+rVV10": {"on_each_member's_sign": {"agree": 3, "disagree": 0}, "on_each_pair's_order": {"agree": 3, "disagree": 0}, "mean_difference": -0.16, "mean_absolute_difference_as_percent_of_the_mean_size": 5.3, "mean_absolute_difference_in_changes_between_members_as_percent_of_their_mean_size": 4.3}}}, {"quantity": "the reaction energy, in eV", "methods_and_checks": [{"for": ["Cl", "none"], "about": "Plane-wave PAW DFT on slabs in the DFT code, with no zero-point terms. A learned potential proposed the structures, r²SCAN+rVV10 converged them, and any other method is a single point on those. This sort of step hasn't been checked against measurements. Where 17 of our saddles' energies from the gas were set against experiments, mostly for small molecules on silicon and metals, r²SCAN+rVV10 was off by 0.38 eV on average (70% of their mean size), and too low in 16. On the same structures the error was 0.30 eV (55%) in rev-vdW-DF2, 0.28 eV (51%) in RPBE. RPBE has no dispersion term, so can put a state that dispersion binds, as it does a large adsorbed molecule, far too high. The methods' agreement is therefore also counted without it."}, {"for": ["H"], "about": "Plane-wave PAW DFT on slabs in the DFT code, with no zero-point terms. A learned potential proposed the structures, r²SCAN+rVV10 converged them, and any other method is a single point on those. This sort of step hasn't been checked against measurements. Where 17 of our saddles' energies from the gas were set against experiments, mostly for small molecules on silicon and metals, r²SCAN+rVV10 was off by 0.38 eV on average (70% of their mean size), and too low in 16. On the same structures the error was 0.30 eV (55%) in rev-vdW-DF2, 0.28 eV (51%) in RPBE. RPBE has no dispersion term, so can put a state that dispersion binds, as it does a large adsorbed molecule, far too high. The methods' agreement is therefore also counted without it. A value “on a cluster” is a hybrid's on the slab, corrected to the named method on a cluster that is cut from it, and so isn't independent of that hybrid's."}], "members": [{"member": "Cl", "r²SCAN+rVV10": 0.35, "HSE06-D3(BJ)": 0.33, "rev-vdW-DF2": 0.31, "RPBE": 0.29}, {"member": "H", "note": "Its own record lists a doubt. In one of its states a bare dimer is flat, and the methods disagree on what that costs.", "r²SCAN+rVV10": 0.12, "HSE06-D3(BJ)": 0.11, "rev-vdW-DF2": 0.11, "RPBE": 0.1, "ωB97M-V on a cluster": 0.15}, {"member": "none", "note": "Its own record lists a doubt. In one of its states a bare dimer is flat, and the methods disagree on what that costs.", "r²SCAN+rVV10": -0.31, "HSE06-D3(BJ)": -0.29, "rev-vdW-DF2": -0.35, "RPBE": -0.37}], "agreement": {"margin": 0.03, "all methods but RPBE and ωB97M-V on a cluster": {"on_each_member's_sign": {"agree": 3, "disagree": 0}, "on_each_pair's_order": {"agree": 3, "disagree": 0}}, "all methods": {"on_each_member's_sign": {"agree": 3, "disagree": 0}, "on_each_pair's_order": {"agree": 3, "disagree": 0}}, "HSE06-D3(BJ) against r²SCAN+rVV10": {"on_each_member's_sign": {"agree": 3, "disagree": 0}, "on_each_pair's_order": {"agree": 3, "disagree": 0}, "mean_difference": -0.00333, "mean_absolute_difference_as_percent_of_the_mean_size": 6.4, "mean_absolute_difference_in_changes_between_members_as_percent_of_their_mean_size": 6.1}, "rev-vdW-DF2 against r²SCAN+rVV10": {"on_each_member's_sign": {"agree": 3, "disagree": 0}, "on_each_pair's_order": {"agree": 3, "disagree": 0}, "mean_difference": -0.03, "mean_absolute_difference_as_percent_of_the_mean_size": 11.5, "mean_absolute_difference_in_changes_between_members_as_percent_of_their_mean_size": 4.5}, "RPBE against r²SCAN+rVV10": {"on_each_member's_sign": {"agree": 3, "disagree": 0}, "on_each_pair's_order": {"agree": 3, "disagree": 0}, "mean_difference": -0.0467, "mean_absolute_difference_as_percent_of_the_mean_size": 17.9, "mean_absolute_difference_in_changes_between_members_as_percent_of_their_mean_size": 6.1}}}]}